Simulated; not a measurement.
{"material": "amorphous Ga₀.₉Hf₀.₁O₁.₅₅ on GaN", "family": "amorphous insulators on GaN and silicon carbide", "design": {"channel": "GaN", "host": "Ga", "guest": "Hf", "share": 0.1, "nitrogen": 0}, "what": "one cell of amorphous Ga₀.₉Hf₀.₁O₁.₅₅", "formula": "Ga42Hf5O73", "method": "Quenched from the melt with the learned potential PET-MAD, which also gave the vibrations, and relaxed with its cell in r²SCAN (our DFT code). The gap with vibrations is from one snapshot, so its difference from the gap at rest is noisy. A gap is at Γ. It passes over one filled level for every 20 anions, and up to as many empty ones that are spread over fewer than ten atoms. The optical permittivity is from r²SCAN in VASP.", "check_against_measurements": {"summary": "Barriers for holes were compared with 18 photoemission values from three groups, mostly of simple oxides on GaN. A change of insulator within one group's values was 0.63 eV off, against 1.03 eV for predicting no change, but among the metal oxides alone it was hardly better than predicting no change. Barriers for electrons failed the same check (1.6 eV off, no better than no change), and oxynitrides, the interface's own dipole and the other properties are unchecked.", "properties": {"barrier for holes": {"bar": "missed, with an error in a change of 0.63 eV, where 0.5 was allowed and predicting no change gives 1.03", "least_change_taken_as_resolved": "0.65 eV"}}, "failed": {"barrier for electrons": "an error in a change of 1.63 eV, against a bar of 0.50 and 1.60 for predicting no change"}}, "known_limit": "Against 12 measured cases on GaN and SiC, ten of this method's conduction edges were within about 0.8 eV, as often high as low. MgO's was about 3 eV too low, and that of an oxide of Al and Ti 1.5 eV too high. So a change in the barrier for electrons between insulators was no better than predicting none.", "caveats": ["By our own rule, a cell is partly crystallised if its cations' strongest Bragg peak is over half a perfect crystal's. Glassy ones have 0.15 to 0.4 of it, and some lie between.", "The hybrid's gaps of these glasses can miss those of real films by about 2 eV either way. Silica's is 9.9 eV against a measured 8.9 (Afanas'ev and Stesmans, 2000), and MgO's barriers on GaN are 2.3 eV for holes and 0.1 for electrons, against a measured 1.2 and 2.8 (Supardan and colleagues, 2019)."], "quench_ps": 13.8, "partly_crystallised": false, "density_g_cm3": 5.732, "optical_permittivity_zz": 3.691, "gap_ev": {"r2scan": 2.591, "hse06": 3.708, "dielectric_dependent_pbe0": 4.652, "dielectric_dependent_pbe0_with_vibrations": 4.525}, "cations": {"Ga": {"anions_around": 4.548, "median_bond_angstrom": 1.891}, "Hf": {"anions_around": 6.2, "median_bond_angstrom": 2.089}}, "largest_force_left_ev_angstrom": 0.051, "structure_from_learned_potential": {"lattice_angstrom": [[11.335, 0.0, 0.0], [0.0, 11.335, 0.0], [0.0, 0.0, 11.335]], "sites_fractional": [["O", 0.3585, 0.1818, 0.1328], ["O", 0.4373, 0.4206, 0.2576], ["O", 0.5363, 0.0881, 0.9422], ["O", 0.5123, 0.9808, 0.7542], ["O", 0.9477, 0.1642, 0.3533], ["O", 0.3442, 0.8633, 0.9018], ["O", 0.7827, 0.1218, 0.0605], ["Ga", 0.5772, 0.6696, 0.8174], ["O", 0.6342, 0.5441, 0.428], ["O", 0.9574, 0.863, 0.412], ["O", 0.5672, 0.5261, 0.9237], ["O", 0.3701, 0.1832, 0.3943], ["O", 0.9973, 0.7245, 0.1769], ["O", 0.5387, 0.1877, 0.6236], ["Ga", 0.2561, 0.4722, 0.6487], ["O", 0.8001, 0.4135, 0.0528], ["Ga", 0.554, 0.9578, 0.2438], ["Ga", 0.1899, 0.8811, 0.5265], ["Hf", 0.184, 0.2468, 0.0495], ["Hf", 0.353, 0.7807, 0.2957], ["O", 0.1786, 0.6196, 0.9939], ["Ga", 0.9168, 0.5266, 0.4426], ["Ga", 0.9475, 0.3793, 0.9572], ["Ga", 0.0187, 0.6146, 0.027], ["Ga", 0.019, 0.0736, 0.7249], ["Hf", 0.9054, 0.8142, 0.5852], ["Ga", 0.2355, 0.1678, 0.7753], ["O", 0.0586, 0.6081, 0.4125], ["O", 0.2533, 0.8479, 0.1477], ["Ga", 0.0151, 0.024, 0.3998], ["Ga", 0.2626, 0.7639, 0.0081], ["Ga", 0.4858, 0.444, 0.8063], ["O", 0.835, 0.5799, 0.3018], ["O", 0.5923, 0.7894, 0.9203], ["Hf", 0.2456, 0.0258, 0.1983], ["Hf", 0.6725, 0.6659, 0.2957], ["Ga", 0.9971, 0.0662, 0.1067], ["O", 0.0853, 0.223, 0.7222], ["O", 0.5618, 0.3122, 0.4335], ["O", 0.3141, 0.1193, 0.6415], ["Ga", 0.2266, 0.4773, 0.9326], ["O", 0.3302, 0.3418, 0.5849], ["Ga", 0.496, 0.9309, 0.9175], ["O", 0.8387, 0.6437, 0.5429], ["O", 0.7372, 0.155, 0.4885], ["Ga", 0.6761, 0.5816, 0.5892], ["O", 0.4337, 0.6549, 0.7489], ["O", 0.9507, 0.3903, 0.3293], ["O", 0.8741, 0.2843, 0.8509], ["Ga", 0.9677, 0.8707, 0.898], ["Ga", 0.0269, 0.3388, 0.6188], ["O", 0.0984, 0.4773, 0.6431], ["Ga", 0.8209, 0.1452, 0.9034], ["Ga", 0.4217, 0.0005, 0.6258], ["O", 0.2135, 0.3965, 0.3435], ["O", 0.166, 0.0315, 0.4694], ["O", 0.7387, 0.3185, 0.2782], ["O", 0.165, 0.0642, 0.0457], ["Ga", 0.0784, 0.2902, 0.3376], ["O", 0.1211, 0.8135, 0.8964], ["O", 0.6328, 0.5205, 0.1869], ["Ga", 0.5681, 0.1439, 0.7816], ["Ga", 0.5948, 0.4178, 0.3156], ["O", 0.7453, 0.9038, 0.5738], ["O", 0.2755, 0.6171, 0.2655], ["O", 0.8987, 0.7217, 0.972], ["O", 0.8939, 0.7923, 0.7633], ["Ga", 0.4149, 0.7006, 0.5944], ["Ga", 0.0482, 0.7515, 0.3263], ["O", 0.8837, 0.3808, 0.5376], ["O", 0.718, 0.6097, 0.7549], ["O", 0.1626, 0.0206, 0.7785], ["O", 0.0042, 0.2242, 0.0731], ["O", 0.7156, 0.7414, 0.1367], ["Ga", 0.546, 0.7438, 0.0764], ["O", 0.1154, 0.3611, 0.9267], ["O", 0.3012, 0.2123, 0.9104], ["Ga", 0.224, 0.873, 0.7859], ["O", 0.9248, 0.9305, 0.0538], ["Ga", 0.5726, 0.1478, 0.4416], ["O", 0.3146, 0.8636, 0.6397], ["O", 0.516, 0.291, 0.8501], ["Ga", 0.2129, 0.5466, 0.3999], ["O", 0.5588, 0.4621, 0.6561], ["O", 0.3006, 0.5876, 0.5391], ["O", 0.7279, 0.1073, 0.7659], ["Ga", 0.257, 0.1951, 0.509], ["O", 0.1803, 0.2109, 0.2371], ["Ga", 0.8342, 0.2679, 0.4126], ["O", 0.3935, 0.9579, 0.2856], ["O", 0.5219, 0.9977, 0.4974], ["Ga", 0.6901, 0.2018, 0.162], ["O", 0.5225, 0.905, 0.0944], ["Ga", 0.8604, 0.6425, 0.8244], ["O", 0.6498, 0.8481, 0.3394], ["O", 0.5045, 0.7013, 0.2379], ["O", 0.32, 0.4609, 0.8008], ["O", 0.9337, 0.0287, 0.8544], ["O", 0.6101, 0.106, 0.2754], ["O", 0.9345, 0.0256, 0.5965], ["O", 0.3012, 0.4114, 0.0645], ["Ga", 0.863, 0.7959, 0.1153], ["Ga", 0.6428, 0.4411, 0.0414], ["Ga", 0.7721, 0.0608, 0.6155], ["Ga", 0.4541, 0.218, 0.9968], ["O", 0.577, 0.2965, 0.0847], ["Ga", 0.8702, 0.4528, 0.1975], ["O", 0.3998, 0.6586, 0.0478], ["O", 0.1075, 0.2584, 0.4969], ["Ga", 0.4925, 0.336, 0.5773], ["O", 0.4275, 0.7844, 0.455], ["O", 0.0793, 0.8268, 0.628], ["O", 0.5884, 0.7218, 0.5906], ["Ga", 0.3369, 0.2905, 0.2763], ["Ga", 0.3662, 0.5332, 0.1563], ["O", 0.1941, 0.8014, 0.3846], ["O", 0.0048, 0.4742, 0.105], ["Ga", 0.604, 0.8555, 0.4966], ["O", 0.961, 0.5325, 0.8784], ["O", 0.071, 0.9988, 0.2436]]}, "structure_after_r2scan": {"lattice_angstrom": [[11.313, 0.256, -0.328], [0.256, 11.359, -0.087], [-0.328, -0.087, 11.263]], "sites_fractional": [["O", 0.3547, 0.2274, 0.1273], ["O", 0.448, 0.425, 0.2572], ["O", 0.5291, 0.1113, 0.9494], ["O", 0.4975, 0.9967, 0.762], ["O", 0.9357, 0.1631, 0.359], ["O", 0.3406, 0.8671, 0.8973], ["O", 0.7821, 0.127, 0.0701], ["Ga", 0.5924, 0.68, 0.8134], ["O", 0.6447, 0.5559, 0.433], ["O", 0.9526, 0.8513, 0.4187], ["O", 0.5835, 0.5399, 0.9228], ["O", 0.3899, 0.19, 0.3967], ["O", 0.9951, 0.7254, 0.1733], ["O", 0.5334, 0.1939, 0.6237], ["Ga", 0.238, 0.4864, 0.6328], ["O", 0.8163, 0.4279, 0.0618], ["Ga", 0.5356, 0.9604, 0.2507], ["Ga", 0.1878, 0.8728, 0.5196], ["Hf", 0.1844, 0.201, 0.0557], ["Hf", 0.3573, 0.7649, 0.2915], ["O", 0.189, 0.6139, 0.9993], ["Ga", 0.9424, 0.5207, 0.4562], ["Ga", 0.9576, 0.3791, 0.9659], ["Ga", 0.0339, 0.6153, 0.0365], ["Ga", 0.0139, 0.0799, 0.7262], ["Hf", 0.9091, 0.8047, 0.5889], ["Ga", 0.2349, 0.1632, 0.766], ["O", 0.0725, 0.6012, 0.3996], ["O", 0.2394, 0.8245, 0.1521], ["Ga", 0.991, 0.0161, 0.4083], ["Ga", 0.2643, 0.7659, 0.0016], ["Ga", 0.467, 0.4771, 0.8133], ["O", 0.8481, 0.5893, 0.3104], ["O", 0.5927, 0.8043, 0.9154], ["Hf", 0.2006, 0.9878, 0.2321], ["Hf", 0.6816, 0.6696, 0.2969], ["Ga", 0.9397, 0.0711, 0.1207], ["O", 0.0774, 0.2288, 0.7266], ["O", 0.5722, 0.3245, 0.4464], ["O", 0.3063, 0.1231, 0.6283], ["Ga", 0.2237, 0.467, 0.9312], ["O", 0.3364, 0.3607, 0.5814], ["Ga", 0.4853, 0.9509, 0.9236], ["O", 0.8584, 0.6393, 0.5509], ["O", 0.7275, 0.1418, 0.4898], ["Ga", 0.6764, 0.5785, 0.5972], ["O", 0.4384, 0.6465, 0.7567], ["O", 0.9629, 0.3914, 0.3338], ["O", 0.8677, 0.2894, 0.8625], ["Ga", 0.9691, 0.8735, 0.899], ["Ga", 0.0239, 0.3273, 0.6065], ["O", 0.0781, 0.4756, 0.5999], ["Ga", 0.8191, 0.1503, 0.9041], ["Ga", 0.4139, 0.9976, 0.6226], ["O", 0.2222, 0.3789, 0.3403], ["O", 0.1547, 0.012, 0.4419], ["O", 0.7302, 0.3102, 0.2851], ["O", 0.178, 0.0304, 0.0637], ["Ga", 0.0753, 0.2704, 0.3333], ["O", 0.123, 0.8132, 0.8951], ["O", 0.6369, 0.5232, 0.1924], ["Ga", 0.556, 0.1553, 0.7872], ["Ga", 0.6031, 0.4233, 0.3239], ["O", 0.7465, 0.8946, 0.5816], ["O", 0.2904, 0.6023, 0.2522], ["O", 0.9038, 0.7098, 0.9694], ["O", 0.9053, 0.7888, 0.7652], ["Ga", 0.4144, 0.6974, 0.599], ["Ga", 0.0428, 0.7446, 0.3265], ["O", 0.8748, 0.3679, 0.5363], ["O", 0.7333, 0.6075, 0.7572], ["O", 0.1626, 0.0199, 0.7649], ["O", 0.0023, 0.2078, 0.0753], ["O", 0.7146, 0.7418, 0.1356], ["Ga", 0.5491, 0.7539, 0.067], ["O", 0.126, 0.3475, 0.9549], ["O", 0.2961, 0.1939, 0.9099], ["Ga", 0.2156, 0.8669, 0.7766], ["O", 0.9013, 0.9279, 0.0389], ["Ga", 0.559, 0.1541, 0.4483], ["O", 0.3197, 0.8592, 0.6335], ["O", 0.4939, 0.3122, 0.8342], ["Ga", 0.2239, 0.5364, 0.3786], ["O", 0.563, 0.4763, 0.662], ["O", 0.2957, 0.5939, 0.5309], ["O", 0.7187, 0.1089, 0.7707], ["Ga", 0.2786, 0.2271, 0.5048], ["O", 0.177, 0.176, 0.2468], ["Ga", 0.8161, 0.2575, 0.4222], ["O", 0.3783, 0.948, 0.2907], ["O", 0.5188, 0.9957, 0.5044], ["Ga", 0.6727, 0.2001, 0.1671], ["O", 0.5152, 0.9141, 0.0942], ["Ga", 0.8801, 0.6346, 0.8207], ["O", 0.6446, 0.8482, 0.3473], ["O", 0.511, 0.7063, 0.231], ["O", 0.2921, 0.4781, 0.7875], ["O", 0.9361, 0.0341, 0.853], ["O", 0.5933, 0.1084, 0.2744], ["O", 0.93, 0.0276, 0.5933], ["O", 0.3704, 0.4308, 0.011], ["Ga", 0.8564, 0.7921, 0.1024], ["Ga", 0.6564, 0.4495, 0.0428], ["Ga", 0.7629, 0.0529, 0.6219], ["Ga", 0.443, 0.2606, 0.9882], ["O", 0.5882, 0.3082, 0.0722], ["Ga", 0.8948, 0.471, 0.2034], ["O", 0.4089, 0.67, 0.0383], ["O", 0.1171, 0.2484, 0.4944], ["Ga", 0.5033, 0.349, 0.5889], ["O", 0.4371, 0.7695, 0.4555], ["O", 0.0932, 0.8203, 0.6325], ["O", 0.5887, 0.7266, 0.6171], ["Ga", 0.3534, 0.2966, 0.2745], ["Ga", 0.396, 0.5368, 0.1378], ["O", 0.1939, 0.7969, 0.373], ["O", 0.0249, 0.478, 0.1153], ["Ga", 0.597, 0.8485, 0.5038], ["O", 0.9845, 0.5212, 0.876], ["O", 0.0181, 0.9832, 0.2413]]}, "run_times": ["r²SCAN and HSE06 on the channel's crystal in our DFT code (4 atoms): 11 s on 16 vCPUs (Intel Xeon).", "melt, quench and vibrations of the glass with PET-MAD, 6 runs (120 atoms): 2,593 to 2,874 s each on 4 vCPUs (AMD EPYC).", "r²SCAN relaxation of the glass in our DFT code, 6 runs (120 atoms): 208 to 909 s each on 16 vCPUs (AMD EPYC, Intel Xeon).", "levels of the glass in our DFT code, once with HSE06 and twice with dielectric-dependent PBE0, 6 runs (120 atoms): 415 to 1,217 s each on 16 vCPUs (AMD EPYC, Intel Xeon).", "melt and quench of the insulator on the channel with PET-MAD, 10 runs (302 atoms): 1,265 to 1,930 s each on 16 vCPUs (AMD EPYC).", "r²SCAN relaxation of the stack in our DFT code, 10 runs (392 atoms): 365 to 1,472 s each on 16 vCPUs (AMD EPYC, Intel Xeon)."]}